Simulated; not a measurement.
{"material": "amorphous SiO₂/largely crystalline HfO₂ with an oxide layer of 50% In and 50% Zr", "family": "dipole layers between amorphous silica and largely crystalline hafnia", "design": {"dopant": "Zr", "codopant": "In", "share": 50}, "added_cations_1e14_per_cm2": {"In": 3.63, "Zr": 3.63}, "method": "Learned potentials made this structure. NEP89 quenched the two films, and PET-MAD relaxed them, and then, with every mass set to 25 u, melted the middle of the stack at 5000 K, held it at 3200 K for 4.5 ps, cooled it to 1400 K in 9 ps and then to 100 K, and relaxed it. r²SCAN at 500 eV (PAW, Γ point, dipole correction) then relaxed it for up to 12 steps, towards 0.12 eV/Å. Atoms tagged 0 stayed where the potentials put them, and those tagged 2 moved as one body. The undoped stacks' and crystalline oxides' values were calculated beforehand in the DFT code, with the same PAW files. A threshold shift is the vacuum step of a blank, which is the same stack with a layer of HfO₂, less this stack's.", "check_against_measurements": "This method missed its check: for six elements, differences between mean shifts were 0.32 V off, where 0.25 was allowed and predicting no change gives 0.44. That supports a large change's direction, and not its size. The other quantities are unchecked. No measured shift was compared for In. No measured shift was compared for Zr.", "limits": "There is no silicon channel, gate metal or fixed charge, and the layer was put at the interface by hand. The potentials have no explicit long-range electrostatics. PET-MAD's energies favour large dipoles more than r²SCAN's do, so it probably exaggerates differences between layers. The slab's free faces can set its gap. The melt's height is fixed by an assumed volume for each oxide, which the added thickness mostly repeats.", "note": "This is one small glass. Its step scatters from glass to glass by 0.6 to 1.2 V, depending on the layer, so only the mean of many is a prediction. A state's shares are as the DFT code divides it among the atoms, and another division would give other shares.", "zero_of_the_shifts": "The blank only adds HfO₂ to HfO₂, which should shift nothing, yet its vacuum step lies 0.26 ± 0.05 V from that of the stack with no layer, for an unknown cause. So the zero of these shifts is unsure by about that much, and those from the blank were mostly more negative than the measured ones. This layer's mean shift is negative from the blank and positive from the stack with no layer, so the calculation doesn't show which way it moves a threshold.", "threshold_shift_of_all_cells_V": {"mean": -0.121, "standard_error": 0.066, "cells": 128, "mean_from_the_stack_with_no_layer": 0.144}, "r2SCAN": {"vacuum_step_hafnia_less_silica_eV": -1.698, "slab_gap_eV": 2.966, "highest_filled_state_shares": {"Si": 0.0, "O": 0.95, "Hf": 0.03, "Zr": 0.01, "In": 0.0}, "lowest_empty_state_shares": {"Si": 0.0, "O": 0.49, "Hf": 0.13, "Zr": 0.01, "In": 0.37}, "threshold_shift_V": 0.171, "largest_force_left_eV_per_angstrom": 0.07, "dopants": {"In": {"effective_coordination_number": 4.48, "oxygen_bond_angstrom": 2.132, "share_of_its_oxygens_on_Si": 0.53, "share_of_its_oxygens_on_Hf": 0.71}, "Zr": {"effective_coordination_number": 5.05, "oxygen_bond_angstrom": 2.056, "share_of_its_oxygens_on_Si": 0.47, "share_of_its_oxygens_on_Hf": 0.53}}, "Si_O_Si_bridges": 40, "oxygens_on_one_Si": 16, "O_O_bonds": 0}, "structure_from_the_learned_potentials": {"cell_angstrom": [10.5, 10.5, 29.0], "elements": "Si Si O O Si O Si O Si Si O O O O O O Si O O Si O O Si O O O O O Si O O O O Si O O Si Si O O Si O Si Si O O Si Si O O O O O O Si O O O O O O O Si O O Si O Si Si O O Si O O O Hf Hf O Hf Hf O Hf Hf O O O O O O Hf O O O O O O O O O Hf Hf O O O Hf Hf O O O Hf O O O O Hf O Hf O O Hf Hf O Hf Hf Hf Hf O O O O O Hf O Hf O O O O O Hf O O O Hf O Zr O Zr O O O Zr Zr O O O In O O In O O O In In O", "tags": "1010111100011110001000011011000000011001111000111010100111000110000100011122122211121221221112212221211211121222212111221211212111222211212111221111111111111111111111", "positions_angstrom": [[9.71, 5.705, 11.536], [3.743, 7.962, 6.21], [8.599, 4.555, 11.366], [6.683, 7.696, 8.105], [7.401, 3.97, 12.338], [9.526, 6.723, 10.295], [5.92, 8.334, 11.427], [2.672, 5.626, 9.261], [7.82, 4.75, 7.263], [2.595, 2.684, 7.539], [5.491, 1.182, 6.376], [3.255, 2.756, 12.614], [6.014, 6.967, 10.471], [3.089, 9.798, 14.162], [5.881, 9.633, 10.42], [7.615, 5.301, 8.781], [2.109, 6.927, 8.519], [10.08, 1.79, 8.375], [9.622, 9.325, 10.54], [6.416, 6.373, 8.989], [4.412, 10.348, 8.338], [3.906, 3.559, 7.858], [4.159, 0.345, 6.802], [0.784, 9.133, 12.488], [10.378, 2.619, 14.536], [9.396, 4.462, 7.099], [4.049, 4.077, 10.465], [4.51, 1.291, 10.732], [6.806, 7.455, 6.493], [1.114, 6.364, 7.387], [6.284, 1.548, 8.872], [2.072, 2.208, 8.975], [2.573, 7.153, 5.357], [4.028, 4.717, 8.979], [5.128, 5.672, 8.326], [0.408, 3.301, 10.541], [10.109, 8.075, 9.622], [6.64, 1.864, 7.307], [7.368, 5.939, 6.237], [0.808, 5.588, 11.904], [9.176, 1.776, 13.817], [7.217, 8.267, 12.39], [10.453, 10.222, 11.638], [9.496, 8.738, 6.565], [3.752, 9.564, 5.91], [1.523, 3.654, 6.866], [4.78, 2.279, 11.995], [0.611, 1.991, 9.642], [6.921, 5.275, 13.124], [0.493, 5.216, 5.17], [4.705, 8.355, 12.562], [6.892, 3.44, 7.03], [1.06, 4.776, 15.758], [9.544, 8.254, 8.126], [1.056, 6.641, 5.795], [6.696, 6.14, 15.52], [1.243, 7.875, 9.519], [0.766, 0.723, 10.655], [3.296, 7.754, 7.774], [2.926, 1.389, 6.648], [8.011, 1.134, 6.91], [9.41, 6.534, 12.987], [0.646, 3.243, 15.853], [10.473, 7.84, 5.612], [5.292, 7.533, 5.877], [9.605, 1.288, 6.881], [10.063, 10.273, 6.5], [5.295, 0.43, 9.602], [0.107, 3.94, 6.162], [7.954, 8.522, 6.023], [10.096, 2.412, 5.773], [4.388, 8.827, 14.144], [3.03, 2.234, 20.485], [6.282, 9.082, 20.246], [1.992, 3.937, 22.013], [8.711, 0.436, 23.395], [3.266, 2.182, 17.63], [4.71, 7.442, 21.82], [3.464, 0.438, 23.405], [6.125, 2.188, 22.295], [5.458, 6.441, 17.725], [6.123, 1.149, 15.15], [6.736, 3.917, 19.505], [9.962, 3.941, 21.809], [0.321, 7.695, 15.396], [9.961, 0.439, 21.813], [4.76, 2.192, 23.771], [3.488, 6.174, 19.822], [4.71, 0.442, 21.817], [0.878, 5.688, 22.295], [8.322, 1.094, 15.032], [6.352, 5.874, 20.186], [2.28, 7.165, 17.533], [9.959, 7.44, 21.81], [1.991, 7.44, 22.015], [6.376, 2.108, 20.199], [10.009, 2.191, 23.769], [7.569, 9.189, 23.819], [7.568, 5.684, 23.824], [5.044, 7.52, 19.432], [6.125, 9.188, 22.297], [0.265, 2.223, 20.097], [2.026, 3.734, 18.446], [2.318, 2.189, 23.83], [9.607, 8.337, 16.891], [6.378, 0.214, 19.015], [1.032, 5.507, 20.156], [2.319, 9.189, 23.829], [10.312, 7.43, 18.646], [3.463, 7.439, 23.407], [7.24, 0.438, 22.003], [4.71, 3.946, 21.819], [1.99, 0.439, 22.017], [0.976, 9.381, 20.167], [0.878, 2.188, 22.298], [1.89, 0.823, 18.483], [5.841, 4.604, 16.458], [8.109, 8.257, 15.466], [10.01, 9.185, 23.769], [8.714, 7.435, 23.396], [3.256, 4.162, 20.016], [7.567, 2.186, 23.818], [10.411, 0.377, 19.295], [1.808, 7.402, 19.378], [0.877, 9.188, 22.298], [0.062, 3.96, 19.233], [7.241, 3.939, 22.005], [5.394, 9.028, 17.996], [4.74, 3.735, 18.683], [6.299, 3.108, 15.27], [7.237, 7.436, 22.011], [3.463, 3.938, 23.406], [10.009, 5.686, 23.766], [8.713, 3.936, 23.394], [8.735, 4.811, 19.47], [8.179, 2.806, 13.134], [4.76, 5.689, 23.781], [4.473, 0.883, 18.753], [2.317, 5.689, 23.826], [3.067, 0.27, 20.048], [7.874, 7.871, 18.007], [3.886, 4.56, 16.137], [4.762, 9.191, 23.775], [6.123, 5.686, 22.302], [4.32, 7.606, 15.278], [6.201, 8.001, 16.514], [5.733, 9.534, 14.828], [7.618, 6.991, 13.835], [9.666, 0.668, 12.732], [10.017, 10.206, 17.392], [5.146, 1.341, 13.318], [2.694, 6.123, 15.862], [0.803, 7.414, 13.506], [6.767, 0.592, 17.058], [10.173, 3.033, 17.234], [3.39, 8.752, 19.76], [2.144, 4.099, 11.292], [2.438, 6.53, 13.909], [6.092, 3.216, 11.74], [8.536, 6.899, 19.736], [1.935, 2.228, 15.943], [7.248, 3.539, 17.668], [4.306, 1.428, 16.062], [3.1, 1.345, 14.307], [8.515, 1.709, 17.096], [8.442, 0.812, 19.105]]}, "structure_after_r2SCAN": {"cell_angstrom": [10.5, 10.5, 29.0], "elements": "Si Si O O Si O Si O Si Si O O O O O O Si O O Si O O Si O O O O O Si O O O O Si O O Si Si O O Si O Si Si O O Si Si O O O O O O Si O O O O O O O Si O O Si O Si Si O O Si O O O Hf Hf O Hf Hf O Hf Hf O O O O O O Hf O O O O O O O O O Hf Hf O O O Hf Hf O O O Hf O O O O Hf O Hf O O Hf Hf O Hf Hf Hf Hf O O O O O Hf O Hf O O O O O Hf O O O Hf O Zr O Zr O O O Zr Zr O O O In O O In O O O In In O", "tags": "1010111100011110001000011011000000011001111000111010100111000110000100011122122211121221221112212221211211121222212111221211212111222211212111221111111111111111111111", "positions_angstrom": [[9.861, 5.517, 11.314], [3.743, 7.962, 6.21], [8.792, 4.34, 11.118], [6.683, 7.696, 8.105], [7.614, 3.77, 12.116], [9.627, 6.528, 10.086], [6.032, 8.338, 11.338], [2.674, 5.61, 9.234], [7.82, 4.75, 7.263], [2.595, 2.684, 7.539], [5.491, 1.182, 6.376], [3.5, 2.665, 12.603], [6.042, 6.943, 10.457], [3.305, 9.648, 14.163], [6.004, 9.634, 10.339], [7.615, 5.301, 8.781], [2.109, 6.927, 8.519], [10.08, 1.79, 8.375], [9.635, 9.085, 10.643], [6.416, 6.373, 8.989], [4.412, 10.348, 8.338], [3.906, 3.559, 7.858], [4.159, 0.345, 6.802], [1.125, 8.947, 12.295], [10.661, 2.547, 14.287], [9.396, 4.462, 7.099], [4.129, 4.066, 10.446], [4.492, 1.228, 10.661], [6.806, 7.455, 6.493], [1.114, 6.364, 7.387], [6.284, 1.548, 8.872], [2.072, 2.208, 8.975], [2.573, 7.153, 5.357], [4.028, 4.717, 8.979], [5.128, 5.672, 8.326], [0.507, 2.893, 10.798], [10.133, 7.97, 9.582], [6.64, 1.864, 7.307], [7.368, 5.939, 6.237], [0.964, 5.416, 11.643], [9.485, 1.653, 13.588], [7.359, 8.236, 12.248], [10.688, 9.989, 11.509], [9.496, 8.738, 6.565], [3.752, 9.564, 5.91], [1.523, 3.654, 6.866], [4.96, 2.164, 11.899], [0.653, 1.803, 9.632], [7.172, 5.1, 12.876], [0.493, 5.216, 5.17], [4.822, 8.346, 12.436], [6.892, 3.44, 7.03], [1.352, 4.642, 15.492], [9.544, 8.254, 8.126], [1.056, 6.641, 5.795], [6.99, 5.999, 15.24], [1.27, 7.879, 9.516], [0.885, 0.362, 10.336], [3.296, 7.754, 7.774], [2.926, 1.389, 6.648], [8.011, 1.134, 6.91], [9.621, 6.379, 12.742], [0.965, 3.112, 15.607], [10.473, 7.84, 5.612], [5.292, 7.533, 5.877], [9.605, 1.288, 6.881], [10.063, 10.273, 6.5], [5.33, 0.399, 9.56], [0.107, 3.94, 6.162], [7.954, 8.522, 6.023], [10.096, 2.412, 5.773], [4.617, 8.718, 14.038], [3.464, 2.063, 20.099], [6.768, 8.867, 19.924], [2.446, 3.746, 21.676], [9.166, 0.245, 23.058], [3.637, 2.015, 17.393], [5.164, 7.251, 21.483], [3.919, 0.248, 23.068], [6.58, 1.997, 21.958], [5.844, 6.27, 17.456], [6.448, 1.016, 14.89], [7.129, 3.753, 19.164], [10.417, 3.75, 21.472], [0.782, 7.4, 15.111], [10.416, 0.248, 21.476], [5.215, 2.001, 23.434], [3.895, 6.004, 19.537], [5.165, 0.251, 21.48], [1.333, 5.498, 21.958], [8.652, 0.97, 14.811], [6.778, 5.7, 19.865], [2.677, 7.01, 17.252], [10.414, 7.249, 21.473], [2.445, 7.25, 21.678], [6.83, 1.937, 19.854], [10.463, 2.0, 23.432], [8.023, 8.998, 23.482], [8.023, 5.493, 23.487], [5.44, 7.344, 19.142], [6.58, 8.998, 21.96], [0.684, 2.013, 19.77], [2.407, 3.585, 18.147], [2.773, 1.998, 23.493], [10.02, 8.117, 16.534], [6.795, 0.031, 18.722], [1.452, 5.324, 19.84], [2.774, 8.998, 23.492], [10.691, 7.227, 18.318], [3.918, 7.248, 23.07], [7.695, 0.247, 21.666], [5.165, 3.755, 21.482], [2.445, 0.248, 21.68], [1.368, 9.179, 19.831], [1.332, 1.997, 21.961], [2.301, 0.616, 18.168], [6.129, 4.466, 16.164], [8.5, 8.074, 15.142], [10.464, 8.994, 23.432], [9.169, 7.244, 23.059], [3.65, 4.018, 19.687], [8.022, 1.995, 23.481], [10.841, 0.168, 18.917], [2.196, 7.224, 19.071], [1.332, 8.997, 21.961], [0.45, 3.772, 18.96], [7.695, 3.748, 21.668], [5.784, 8.854, 17.727], [5.133, 3.582, 18.337], [6.592, 2.972, 14.969], [7.692, 7.246, 21.674], [3.918, 3.747, 23.069], [10.464, 5.495, 23.429], [9.168, 3.745, 23.057], [9.127, 4.623, 19.138], [8.411, 2.573, 12.856], [5.215, 5.498, 23.444], [4.895, 0.696, 18.466], [2.772, 5.498, 23.489], [3.489, 0.073, 19.723], [8.271, 7.701, 17.651], [4.19, 4.451, 15.824], [5.217, 9.0, 23.438], [6.578, 5.495, 21.965], [4.596, 7.432, 15.065], [6.585, 7.846, 16.248], [6.011, 9.381, 14.663], [7.842, 6.849, 13.555], [10.035, 0.505, 12.6], [10.466, 9.959, 17.048], [5.392, 1.136, 13.116], [2.976, 5.99, 15.527], [1.111, 7.154, 13.175], [7.098, 0.465, 16.787], [10.526, 2.882, 16.991], [3.797, 8.574, 19.471], [2.269, 3.844, 11.291], [2.759, 6.273, 13.529], [6.275, 3.049, 11.545], [8.91, 6.722, 19.385], [2.236, 2.091, 15.725], [7.628, 3.411, 17.329], [4.65, 1.307, 15.826], [3.348, 1.169, 14.153], [8.836, 1.619, 16.829], [8.867, 0.614, 18.754]]}, "run_times": ["melt and quench of 2 cells with the learned potential PET-MAD, 64 runs (166 atoms): 2,356 to 4,833 s each on 4 vCPUs (AMD EPYC, Intel Xeon).", "r²SCAN relaxation, 128 runs (166 atoms): 92 to 1,070 s each on 16 vCPUs (AMD EPYC, Intel Xeon).", "HSE06 single point, 4 runs (166 atoms): 469 to 972 s each on 16 vCPUs (AMD EPYC, Intel Xeon)."]}